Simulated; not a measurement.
{"step": "Al(CH3CH(CH2)CH3)2(CH2CHCH2)* → Al(CH3CH(CH2)CH3)2* + CH2CHCH2*", "abbreviations": {"CH3CH(CH2)CH3": "isobutyl, C4H9"}, "face": "RhAl(110)", "about": "Part of a network of reactions for the thermal atomic layer deposition of RhAl on itself. The slab was cut from the crystal at rev-vdW-DF2's lattice (a = 2.990 Å), and is 6.4 Å thick, with its lowest 50% of atoms held and Al and Rh outermost. In rev-vdW-DF2 it had the lowest surface energy of 8 endings of 5 low-index faces that aren't polar, each in its smallest cell, at chemical potentials midway between those of the film's equilibria with its two neighbouring solids. In rev-vdW-DF2's tests of this slab with Cl, CO and an adatom, a finer k-mesh than the energies' moved an energy of adsorption by up to 0.04 eV (2.3%), a wider cell (where the site was the same) by 0.009 eV (0.5%), and more held layers by 0.06 eV (3.7%), where the percentages are of those energies' mean size.", "method": "Plane-wave PAW DFT in our DFT code. rev-vdW-DF2 made the structures and vibrations, from starts that learned potentials proposed, and r²SCAN+rVV10, optB88-vdW and RPBE are single points on those structures. optB88-vdW is close kin to rev-vdW-DF2, so their agreement shows little, and RPBE has no dispersion, so it binds large fragments too weakly. A star marks what is adsorbed. Each fragment is alone in its cell on a clean face, where a film that grows is crowded and rough. Energies are electronic, with no zero-point energy unless they say so. The slab is Al56Rh56, with its lowest 56 atoms held, in a cell of 1.77 nm² by 25 Å, with a dipole correction. Its k-mesh is 2×2 shifted for structures and 2×2 shifted for energies, which are extrapolated from a Gaussian smearing of 0.2 eV. Each energy had a search for lower electronic states. rev-vdW-DF2's also tested for a magnet, and the other methods have spin only where it found one. Wavenumbers are with the slab held still, so by the reduced mass the stretch of a bond to one of its atoms is too low, by up to about half where that atom is much the lighter. Reactants and products are each at their lowest found, and apart, from runs that aren't among those timed here. Free molecules and solids were relaxed in rev-vdW-DF2 too, in cells and meshes of their own, and each method has one cutoff for them and the slab. Atoms count as bonded within 1.22 times the sum of their covalent radii plus 0.1 Å, and hollows of different stacking aren't told apart.", "search": "The learned potential PET-MAD began 32 scans, and refined the lowest, which it also tried at 24 other places. Another learned potential climbed from 32 copies of the lowest tops. A second search began from a low pose of Al(CH3CH(CH2)CH3)2(CH2CHCH2)* that DFT had relaxed, and DFT also tried pulling that apart. DFT tried 3 of the lowest paths, and a lower one may exist. Moves between sites and conformers are taken to be faster than the step. One calculator jumped between all these structures, which is the likely cause of any warning on its trajectory's energy.", "known_errors": ["Against 15 barriers of small molecules on Ru, Rh, Ir and NiAl, derived from measurements (three are those of functionals that match molecular beams, one of them RPBE), the mean absolute error was 0.41 eV (46% of the mean size) in rev-vdW-DF2, 0.50 (55%) in r²SCAN+rVV10, 0.35 (39%) in optB88-vdW and 0.16 (18%) in RPBE. On average rev-vdW-DF2 put the 7 from the gas 0.56 eV (77%) too low, the 5 splittings on the surface 0.29 eV (31%) too low and the 3 recombinations 0.28 eV (22%) too high. In rev-vdW-DF2, 29 differences between them of over 0.2 eV (0.87 on average) were 58% off, and 86% had the right sign. So rev-vdW-DF2 missed our pass mark (0.2 eV and 25%, with differences under 50% off and 85% right in sign). RPBE met it. Trends between faces are barely tested. No measured case had a halogen, a precursor or a large ligand, or was on Mo or a silicide.", "In all 26 whole reactions that were checked against tabulated enthalpies (of metal halides, carbonyls and RuO₄), all four methods put the way from the gaseous precursor to the film too far uphill, by a mean 1.6 to 1.9 eV a molecule (47% to 57% of the mean size). Their spread doesn't show this error, and how it's shared among the steps is unknown.", "A random 162 steps were searched again on PET-MAD alone, about three times as hard and from another seed. In rev-vdW-DF2 its top was over 0.1 eV lower (about 14% of a typical barrier) in 24, and that much higher in 11. Only 10 of the lower ones were converged saddles that lead to the products, and those were at most 0.5 eV lower.", "As a test of the program alone, VASP made r²SCAN+rVV10 single points on the same structures for 1099 steps of smaller fragments without spin. Its barriers differed from our DFT code's by a mean 0.004 eV (0.6% of their mean size), and by at most 0.03."], "outcome": "In DFT a rough band between a minimum of the reactants and one of the products showed no saddle above both, so the top is the highest minimum on it.", "top_above_the_reactants_eV": {"r²SCAN+rVV10": 0.38, "RPBE": 0.52}, "top_above_the_free_molecule_eV": {"r²SCAN+rVV10": -2.58, "optB88-vdW": -2.25, "RPBE": -0.3, "signs": "agree"}, "reaction_energy_eV": {"rev-vdW-DF2": -0.47, "r²SCAN+rVV10": -0.52, "optB88-vdW": -0.49, "RPBE": -0.22, "range": "0.30 eV, 71% of their mean size (0.05 eV without RPBE)", "signs": "agree"}, "rates": {"about": "By transition-state theory, at kT/h over the highest in free energy of the top and the two sides, with no tunnelling, diffusion or count of equivalent paths. Where two fragments meet, a constant is per site, and is to be multiplied by both coverages. The adsorbate's atoms vibrate harmonically on a rigid slab, with imaginary modes and those under 50 cm⁻¹ raised to that, which understates the entropy of what is loosely bound.", "°C": [200, 300, 400], "forward": {"rev-vdW-DF2_zero_point_change_to_the_top_eV": 0.0, "rev-vdW-DF2_prefactor_over_the_top_at_300_°C_per_s": "7.3e+12", "log10_rate_constant_per_s": {"rev-vdW-DF2": [8.5, 9.3, 9.9], "r²SCAN+rVV10": [8.8, 9.6, 10.1], "optB88-vdW": [8.5, 9.3, 9.9], "RPBE": [7.3, 8.3, 9.1], "range": [1.5, 1.3, 1.0], "range_without_RPBE": [0.3, 0.3, 0.2]}}, "backward": {"rev-vdW-DF2_zero_point_change_to_the_top_eV": 0.08, "rev-vdW-DF2_prefactor_over_the_top_at_300_°C_per_s": "9.7e+12", "log10_rate_constant_per_s": {"rev-vdW-DF2": [2.8, 4.6, 5.9], "r²SCAN+rVV10": [2.5, 4.4, 5.7], "optB88-vdW": [2.6, 4.5, 5.8], "RPBE": [4.2, 5.8, 6.9], "range": [1.7, 1.4, 1.2], "range_without_RPBE": [0.3, 0.2, 0.2]}}, "from_the_gas": {"about": "Of an ideal gas that is trapped at every collision, and then either leaves or takes this step, on 15 sites a nm².", "collisions_per_site_and_s_at_10_Pa": [6000.0, 5400.0, 5000.0], "log10_chance_per_collision": {"rev-vdW-DF2": [0.0, 0.0, 0.0], "r²SCAN+rVV10": [0.0, 0.0, 0.0], "optB88-vdW": [0.0, 0.0, 0.0], "RPBE": [-3.5, -3.9, -4.1], "range": [3.5, 3.9, 4.1], "range_without_RPBE": [0.0, 0.0, 0.0]}}}, "in_rev-vdW-DF2": {"apart": {"Al(CH3CH(CH2)CH3)2(CH2CHCH2)*": "Al to 2 Al and 2 Rh; C to 1 Rh (×3)", "Al(CH3CH(CH2)CH3)2*": "Al to 1 Rh", "CH2CHCH2*": "C to 1 Rh (×3)"}, "along_the_path": {"before": {"eV_against_the_top_on_the_structures_mesh": 0.0, "parting_Al1–C33_Å": 2.68, "bonded": "Al to 1 Al and 2 Rh; C to 1 Rh (×3)"}, "top": {"eV_against_the_top_on_the_structures_mesh": 0.0, "parting_Al1–C33_Å": 2.68, "bonded": "Al to 1 Al and 2 Rh; C to 1 Rh (×3)"}, "after": {"eV_against_the_top_on_the_structures_mesh": -0.17, "parting_Al1–C33_Å": 4.8, "bonded": "Al to 2 Al and 2 Rh; C to 1 Rh (×3)"}}, "at_the_top": {"bonds_to_the_slab_Å": {"Al1–Rh(s)": [2.53, 2.88], "Al1–Al(s)": [2.9], "C28–Rh(s)": [2.23], "C33–Rh(s)": [2.2]}, "own_bonds_Å": {"Al1–C2": 2.02, "C2–C5": 1.54, "C5–C7": 1.53, "C5–C11": 1.53, "Al1–C15": 2.04, "C15–C18": 1.54, "C18–C20": 1.53, "C18–C24": 1.53, "C28–C31": 1.42, "C31–C33": 1.48}, "bader_charge_e": 0.21, "bader_charges_e": {"Al1": 2.01, "C2": -0.66, "C5": 0.09, "C7": 0.01, "C11": 0.03, "C15": -0.68, "C18": 0.09, "C20": 0.01, "C24": 0.03, "C28": -0.13, "C31": -0.1, "C33": -0.21}, "work_function_eV": {"clean": 5.02, "with_it": 4.54}, "d_band_centre_of_the_bonded_atoms_when_clean_eV": -1.62, "largest_move_of_a_slab_atom_Å": 0.25, "wavenumbers_cm-1": "25 34 45 62 72 77 86 96 99 114 127 134 142 170 178 224 244 250 267 278 301 323 339 363 368 376 412 441 475 478 506 516 599 663 684 745 791 792 887 894 895 909 923 936 937 942 950 994 1001 1011 1021 1032 1038 1153 1157 1163 1167 1175 1185 1195 1212 1293 1296 1315 1320 1335 1339 1347 1362 1364 1367 1389 1408 1419 1422 1431 1435 1440 1445 1448 1454 1458 2750 2831 2863 2868 2875 2884 2889 2917 2932 2936 2941 2944 2953 2978 2984 2986 2992 2998 3002 3007 3008 3014 3099"}}, "notes": ["Whatever has over nine atoms other than H is in a wider cell than the rest. Each energy is taken against its own cell's clean slab.", "Another path has a saddle in rev-vdW-DF2, at +0.03 eV from this top.", "No barrier was sought between the gas and its adsorbed state."], "doubts": ["Some of these results are doubtful; see the notes after them."], "notes_on_the_results": {"doubts": ["Al(CH3CH(CH2)CH3)2(CH2CHCH2)* is 0.30 eV higher in rev-vdW-DF2 in the lowest pose found with no bond past the usual limit."]}, "run_times": ["a search for a fragment's poses with the learned potential PET-MAD (147 atoms): 3,299 s on 16 vCPUs (Intel Xeon).", "a search for a step's saddles with the learned potential PET-MAD, 2 runs (147 atoms): 929 to 2,474 s each on 16 vCPUs (AMD EPYC).", "rev-vdW-DF2 search for a saddle and its ends in our DFT code, with the learned potential PET-MAD choosing the steps, 4 runs (147 atoms): 956 to 13,262 s each on 16 vCPUs (AMD EPYC, Intel Xeon).", "rev-vdW-DF2 relaxation of a slab in our DFT code (112 atoms): 67 s on 16 vCPUs (AMD EPYC).", "rev-vdW-DF2 single point on a slab in our DFT code, with a search for lower electronic states, 3 runs (112 to 147 atoms): 44 to 496 s each on 16 vCPUs (AMD EPYC, Intel Xeon).", "r²SCAN+rVV10 single point on a slab in our DFT code, with a search for lower electronic states, 2 runs (112 to 147 atoms): 184 to 207 s each on 16 vCPUs (AMD EPYC).", "optB88-vdW single point on a slab in our DFT code, with a search for lower electronic states, 2 runs (112 to 147 atoms): 58 to 77 s each on 16 vCPUs (AMD EPYC, Intel Xeon).", "RPBE single point on a slab in our DFT code, with a search for lower electronic states, 2 runs (112 to 147 atoms): 44 to 45 s each on 16 vCPUs (AMD EPYC).", "searches for saddles and their ends with a learned potential, and not DFT (147 atoms): 22 s on one shared H100.", "rev-vdW-DF2 force constants of an adsorbate by finite differences in our DFT code, 6 runs (147 atoms): 868 to 2,079 s each on 16 vCPUs (AMD EPYC, Intel Xeon)."]}